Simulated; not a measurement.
{"formula": "PdCrO2", "space_group": "R-3m", "property": "the elastic constants, and the bulk, shear and Young's moduli", "method": {"name": "small strains, starting from the crystal as relaxed in optB88-vdW", "program": "VASP 6.6.1", "run_in": "optB88-vdW", "as_run": ["VASP strained the relaxed crystal, in optB88-vdW."], "by_quantity": ["bulk modulus: optB88-vdW, Hill's mean"], "in_general": "The cell is strained slightly along each independent direction, its atoms are relaxed, and the elastic constants are read from the stresses, in the ground state's own method and magnetic order. The moduli are Hill's means for a dense polycrystal at 0 K. They say how a perfect crystal gives at first, and nothing of when it yields or breaks. Our DFT code, VASP or ABINIT gives the forces and stresses, and our own scripts fit the constants to them. Outside our DFT code they also relax the atoms, and they correct VASP's stress for its cutoff.", "caveats": ["The ground state's runs didn't search the filling of the open d or f shell, so a state of lower energy, perhaps with a gap, may have been missed."]}, "notes": ["VASP strained the relaxed crystal, in optB88-vdW."], "structure": {"cell": {"a": 2.914, "c": 18.361}, "sites": [["Pd", "3a", 0, 0, 0], ["Cr", "3b", 0, 0, 0.5], ["O", "6c", 0, 0, 0.1104]], "relaxed_in": "optB88-vdW", "starting_structure": "a calculated one from the Materials Project"}, "values": {"bulk_modulus_in_GPa": 174, "shear_modulus_in_GPa": 64, "Young's_modulus_in_GPa": 172}, "notes_on_the_results": {"notes": ["Elastic constants in GPa (atoms relaxed under strains of about 2%, x along a and y in the plane of a and b, averaged over magnetic domains): C₁₁ = 224, C₁₂ = 99.3, C₁₃ = 138, C₃₃ = 497, C₄₄ = 47.6, C₁₄ = −6.6.", "A polycrystal, by Hill's mean: bulk modulus 174 GPa, shear modulus 64.3 GPa, Young's modulus 172 GPa, Poisson's ratio 0.34."]}, "run_times": {"this_calculation": ["The learned potential PET-OMat, finite-difference Hessian to precondition DFT's relaxation, 9 runs (16 atoms): 12 to 15 s each on 4 vCPUs (AMD EPYC), summing to 2.0 min.", "VASP, optB88-vdW relaxation in a fixed cell for the elastic constants, 9 runs (16 atoms, 891 k-points, spin-polarised): from 39 min (3 steps) to 4.6 h (5 steps) on 32 vCPUs, summing to 19 h.", "Together these used 601 vCPU-hours."]}}